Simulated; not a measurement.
{"material": "Fd-3m La₂Zr₂O₇(110) on Fm-3m Ir(110)", "what": "A dielectric film's permittivity, and the inverse capacitance of its ideal interface, calculated in r²SCAN+rVV10", "check_against_measurements": "The interface capacitance from this method failed its check against measurements, so it is only an ideal, abrupt interface's and shouldn't be taken for a real device's. On six measured capacitors it did worse than guessing, being about 60 m²/F too low for two of amorphous Al₂O₃, for which sapphire stood in, and from 7 too low to 9 too high for the others. The permittivities were far better than guessing, but also missed the bars that were set beforehand: the static one through a few crystals with soft modes, and the electronic one narrowly.", "cell": {"method": "Both lattices are from r²SCAN+rVV10 in VASP, and the electrode is strained to fit the film. This is the pair's smallest fit, whose faces needn't be those that would grow. The learned potential PET-MAD, with D3's dispersion, relaxed 32 placings and chose the endings and how the two lie. r²SCAN+rVV10 in our DFT code then relaxed the stack to 0.01 eV/Å, within any symmetry that it nearly had, and with the electrode's last 3 Å held where that potential left it. The DFT runs have no spin. It wasn't searched for unstable modes, and nothing tests whether the two would react.", "film": {"bulk_lattice_lengths_A": [10.784, 10.784, 10.784], "atoms": 132, "thickness_between_outer_atoms_A": 23.1, "plane_at_the_interface_before_relaxing": "1 La and 1 Zr and 2 O"}, "electrode": {"bulk_lattice_lengths_A": [3.833, 3.833, 3.833], "atoms": 64, "thickness_between_outer_atoms_A": 9.4, "plane_at_the_interface_before_relaxing": "8 Ir", "strain_in_the_plane": "−0.5% and −0.5%"}, "shortest_distance_across": "2.03 Å, from the electrode's Ir to the film's O"}, "definitions": "The permittivity is along the film's normal. For a film of thickness t, 1/C per area is t/(ε ε₀) plus this one interface's inverse capacitance, and a capacitor's other interface adds its own. t counts from where the film would begin if all its atoms had the density of its middle, and each Å by which that plane is moved into the film adds 11.29/ε m²/F. A negative value only means that the film acts thinner than t. The added oxide thickness is the same quantity in Å of SiO₂. The electrode's imperfect screening is included. A small part of that, the Fermi level's rise within its bands, was worked out from its levels outside the program. Here t counts from 1.97 Å above the electrode's highest atom. Our DFT code's own output counts t from the input's dielectric_boundary, midway between the two sides, and lacks that small part, so it prints another value.", "with_relaxed_ions": {"method": "r²SCAN+rVV10, on 4×3 k-points with 0.15 eV of Gaussian smearing. A charged sheet over the film draws in 3×10¹² electrons per cm², and the values come from a straight line through the potential's change in the film. The ions relax in its field, at 0 K, with the film free along its normal and in shear but clamped in its plane. Constant forces cancel those that the first relaxation left.", "program": "Our DFT code (PAW, 500 eV)", "known_error": "The permittivity was a median of 4% from measurements at room temperature, on 39 crystals, but four of the five measured above 30 came out 18 to 110% too high. The inverse capacitance failed its check, and in trials on about 40 stacks a thicker film, a tighter relaxation or an electrode's finer k-mesh moved it by up to 0.8 m²/F, but for one that then fell into another structure.", "errors_from_the_lines_bend_and_any_leak_alone": {"permittivity": 0.2, "inverse_capacitance_m2_per_F": 0.03}, "static_permittivity": 27.9, "inverse_interface_capacitance_m2_per_F": 2.5, "added_oxide_thickness_A": 0.9}, "with_frozen_ions": {"method": "r²SCAN+rVV10, on 4×3 k-points with 0.15 eV of Gaussian smearing. A charged sheet over the film draws in 3×10¹² electrons per cm², and the values come from a straight line through the potential's change in the film. The ions are frozen.", "program": "Our DFT code (PAW, 500 eV)", "known_error": "The permittivity was 5% too high on average, against 36 measured crystals. This inverse capacitance wasn't compared with measurements. A k-mesh twice as fine moved it by up to 0.3 m²/F on ten electrodes. VASP repeated it within 0.5 on five of the six stacks that had a value in both codes.", "errors_from_the_lines_bend_and_any_leak_alone": {"permittivity": 0.02, "inverse_capacitance_m2_per_F": 0.1}, "electronic_permittivity": 4.48, "inverse_interface_capacitance_m2_per_F": 3.4, "added_oxide_thickness_A": 1.2}, "bulk_crystal": {"method": "The dielectric response of the film's bulk crystal in r²SCAN+rVV10, along the film's normal, at 0 K and in a fixed cell", "program": "our DFT code", "known_error": "Against measurements, the electronic value was 5% too high on average (41 crystals). The static one was a median of 5% off (43), but up to 60% too high where a mode is soft, and over three times too high in rutile.", "pressure_at_this_lattice_GPa": 0.1, "static_permittivity": 28.1, "electronic_permittivity": 4.48}, "structure": {"about": "As relaxed above. The first 132 atoms are the film's.", "cell_in_the_plane_A": [[7.625, 0.0], [0.0, 10.784]], "symbols": "O O La Zr O O La La Zr Zr O O O O O O O O O O La La Zr Zr O O O O La La Zr Zr O O O O O O O O O O La La Zr Zr O O O O La La Zr Zr O O O O O O O O O O La La Zr Zr O O O O La La Zr Zr O O O O O O O O O O La La Zr Zr O O O O La La Zr Zr O O O O O O O O O O La La Zr Zr O O O O La La Zr Zr O O O O O O O O La Zr O O Ir Ir Ir Ir Ir Ir Ir Ir Ir Ir Ir Ir Ir Ir Ir Ir Ir Ir Ir Ir Ir Ir Ir Ir Ir Ir Ir Ir Ir Ir Ir Ir Ir Ir Ir Ir Ir Ir Ir Ir Ir Ir Ir Ir Ir Ir Ir Ir Ir Ir Ir Ir Ir Ir Ir Ir Ir Ir Ir Ir Ir Ir Ir Ir", "positions_A": "2.10 2.86 40.32; 5.53 2.86 40.32; 7.63 4.31 40.12; 3.82 3.96 40.02; 5.31 5.49 39.81; 2.33 5.49 39.81; 5.74 1.49 38.32; 1.90 1.49 38.32; 5.63 6.68 38.19; 2.00 6.68 38.19; 7.63 3.05 38.28; 3.82 0.26 38.26; 3.82 7.62 38.27; 0.00 6.25 38.57; 3.82 3.30 38.18; 0.00 10.73 38.29; 5.45 5.44 36.66; 6.07 8.21 36.83; 1.56 8.21 36.83; 2.19 5.44 36.66; 3.82 9.51 36.60; 7.63 4.00 36.20; 3.82 4.08 36.23; 7.63 9.62 36.57; 2.24 2.79 35.99; 1.59 10.86 36.01; 6.04 10.86 36.01; 5.39 2.79 35.99; 1.88 6.93 34.46; 5.75 6.93 34.46; 1.91 1.39 34.44; 5.72 1.39 34.44; 3.82 8.22 34.53; 0.00 5.53 34.43; 0.00 2.31 34.44; 3.82 0.59 34.40; 0.00 8.68 34.51; 3.82 5.06 34.45; 1.59 0.08 32.86; 2.24 2.79 32.88; 5.39 2.79 32.88; 6.05 0.08 32.86; 0.00 4.19 32.51; 3.82 9.55 32.60; 0.00 9.51 32.59; 3.82 4.13 32.53; 6.06 8.17 32.26; 5.39 5.49 32.21; 2.24 5.49 32.21; 1.58 8.17 32.26; 5.72 1.45 30.65; 1.91 1.45 30.65; 5.72 6.84 30.65; 1.92 6.84 30.65; 0.00 2.80 30.64; 3.82 0.10 30.67; 3.82 7.73 30.66; 0.00 5.97 30.64; 3.82 3.26 30.64; 0.00 10.40 30.66; 5.39 5.50 29.07; 6.05 8.19 29.08; 1.59 8.19 29.08; 2.24 5.50 29.07; 3.82 9.53 28.77; 0.00 4.13 28.72; 3.82 4.15 28.72; 0.00 9.54 28.76; 2.23 2.80 28.41; 1.58 0.11 28.42; 6.05 0.11 28.42; 5.40 2.80 28.41; 1.91 6.84 26.84; 5.72 6.84 26.84; 1.91 1.45 26.84; 5.73 1.45 26.84; 3.82 8.19 26.86; 0.00 5.49 26.82; 0.00 2.33 26.83; 3.82 0.57 26.84; 0.00 8.66 26.84; 3.82 5.01 26.82; 1.58 0.11 25.26; 2.24 2.78 25.24; 5.39 2.78 25.24; 6.06 0.11 25.26; 0.00 4.17 24.89; 3.82 9.56 24.97; 0.00 9.53 24.93; 3.82 4.12 24.89; 6.04 8.19 24.61; 5.40 5.48 24.63; 2.24 5.48 24.63; 1.59 8.19 24.61; 5.71 1.50 23.06; 1.92 1.50 23.06; 5.73 6.79 23.05; 1.91 6.79 23.05; 0.00 2.82 22.97; 3.82 0.13 23.07; 3.82 7.71 23.04; 0.00 5.99 23.10; 3.82 3.26 22.98; 0.00 10.46 23.02; 5.41 5.44 21.51; 6.07 8.16 21.48; 1.56 8.16 21.48; 2.23 5.44 21.51; 3.82 9.42 21.26; 7.63 4.09 20.91; 3.82 4.21 20.96; 7.63 9.47 21.17; 2.25 2.82 20.62; 1.64 10.86 20.81; 5.99 10.86 20.81; 5.38 2.82 20.62; 1.94 6.82 19.25; 5.69 6.82 19.25; 1.84 1.32 19.29; 5.80 1.32 19.29; 3.82 8.33 19.31; 0.00 5.64 19.30; 0.00 2.20 19.21; 3.82 0.80 19.03; 7.63 8.89 19.23; 3.82 5.31 19.25; 1.52 0.19 17.53; 6.11 0.19 17.53; 3.82 9.72 17.42; 0.00 9.45 17.25; 5.90 8.21 17.33; 1.73 8.21 17.33; 0.00 4.22 6.00; 5.72 2.88 7.20; 0.00 4.22 8.61; 5.72 2.87 9.99; 0.00 4.22 11.28; 5.72 2.87 12.65; 0.00 4.22 14.08; 5.73 2.90 15.28; 3.82 4.22 6.00; 1.91 2.88 7.20; 3.82 4.22 8.61; 1.91 2.87 9.99; 3.82 4.22 11.28; 1.91 2.87 12.65; 3.82 4.22 14.09; 1.91 2.90 15.28; 0.00 6.92 6.00; 5.72 5.57 7.20; 0.00 6.92 8.61; 5.72 5.58 9.99; 0.00 6.93 11.28; 5.72 5.57 12.64; 0.00 6.89 14.04; 5.72 5.54 15.26; 3.82 6.92 6.00; 1.91 5.57 7.20; 3.82 6.92 8.61; 1.91 5.58 9.99; 3.82 6.93 11.28; 1.91 5.57 12.64; 3.82 6.90 14.06; 1.91 5.54 15.26; 0.00 9.62 6.00; 5.72 8.27 7.20; 0.00 9.61 8.61; 5.72 8.27 9.96; 0.00 9.61 11.29; 5.72 8.27 12.69; 0.00 9.61 14.06; 5.74 8.22 15.30; 3.82 9.62 6.00; 1.91 8.27 7.20; 3.82 9.61 8.61; 1.91 8.27 9.96; 3.82 9.62 11.29; 1.92 8.27 12.69; 3.82 9.62 14.12; 1.89 8.22 15.30; 0.00 1.53 6.00; 5.72 0.18 7.20; 0.00 1.53 8.61; 5.72 0.18 9.98; 0.00 1.52 11.28; 5.72 0.18 12.73; 0.00 1.56 14.04; 5.77 0.23 15.36; 3.82 1.53 6.00; 1.91 0.18 7.20; 3.82 1.53 8.61; 1.91 0.18 9.98; 3.82 1.52 11.29; 1.92 0.18 12.73; 3.82 1.54 14.10; 1.86 0.23 15.36"}, "run_times": ["structure search with the learned potential PET-MAD and D3 (196 atoms): 519 s on 16 vCPUs (AMD EPYC).", "r²SCAN+rVV10 relaxation of the stack in our DFT code, with no result: 293 s on 16 vCPUs (AMD EPYC).", "r²SCAN+rVV10 relaxation of the stack in our DFT code (196 atoms): 1,339 s on 32 vCPUs (AMD EPYC).", "r²SCAN+rVV10 gating of the stack with frozen ions in our DFT code (196 atoms): 1,334 s on 32 vCPUs (AMD EPYC).", "r²SCAN+rVV10 gating of the stack with relaxed ions in our DFT code (196 atoms): 2,482 s on 60 vCPUs (AMD EPYC).", "r²SCAN+rVV10 dielectric response of the bulk crystal in our DFT code (22 atoms): 235 s on 16 vCPUs (AMD EPYC)."]}